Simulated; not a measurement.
{"formula": "Cs3UBr6", "space_group": "P2_1/c", "property": "magnetic ordering temperature, exchange couplings and magnons", "method": {"name": "r²SCAN+U (U = 1 eV on uranium) fit to collinear orders' energies, with a classical Monte Carlo", "program": "The DFT code and UppASD 6.0.2", "known_error": "Our tests had too few crystals with such spins to give its error."}, "notes": ["These values belong to the calculated collinear order, which may well not be the real one, and another order would have others.", "The couplings are from the energies of collinear orders, with the relaxed crystal held. 13 runs were made, in cells of up to 40 atoms. The k-meshes have 8 to 12 points.", "The remaining notes are on the crystal's structure and ground state.", "The ground state's moments on uranium are the spins alone, without the orbital moments that spin–orbit coupling brings. The real moments on uranium, and their order, may be quite different, or they may vanish.", "In our tests on UO₂, CeO₂ and CeF₃, the gap in r²SCAN+U was about 1 to 3 eV too narrow (against the measured gaps in Chen and Kaltsoyannis, J. Phys. Chem. C 126, 11426, 2022; Lukens et al., Chemical Science, 2023; and Itoh et al., Journal of Luminescence, 2009).", "With spin–orbit coupling a gap in r²SCAN+U is usually too narrow, so it needn't be nearer the real one than the gap without.", "r²SCAN+U can choose the wrong magnetic order, or give one to a crystal that really has none."], "caution": "Some of these results are doubtful; see the notes after them.", "structure": {"cell": {"a": 8.411, "b": 9.114, "c": 14.393, "beta": 123.34}, "sites": [["Cs", "2a", 0, 0, 0], ["Cs", "4e", 0.2128, 0.0753, 0.7436], ["U", "2d", 0.5, 0, 0.5], ["Br", "4e", 0.1686, 0.1713, 0.452], ["Br", "4e", 0.2651, 0.7325, 0.4265], ["Br", "4e", 0.3991, 0.0561, 0.274]], "relaxed_in": "r²SCAN+U (U = 1 eV on uranium)", "starting_structure": "a calculated one from the Alexandria database"}, "values": {"curie_temperature_K": null}, "ground_state": {"method": "r²SCAN+U", "program": "dft", "energy_above_hull_meV_per_atom": 19, "magnetic_order": "ferromagnetic", "kind_of_order_is_decided_in_this_method": false}, "notes_on_the_results": {"notes": ["The fit is too poor for any of the figures below to be given as a value. Such a misfit comes from couplings of more than two spins, from orbitals that are filled differently in different orders, or from longer couplings than could be fitted.", "They are fitted to E = −Σ J e·e over pairs of unit vectors, so a positive J favours parallel spins. There are 4 couplings, out to 9.1 Å, which take in those of longer bonds. Of the couplings, 2 are too small to tell from none, and taken as none. The fit misses the energies by 0.00 meV per spin, where those energies span 0.01 meV per spin. The spins are U 3.0 μB, by the orders' net moments. Spin–orbit coupling is left out, and the functional describes the f moments of U badly, so what follows may be far from the truth.", "No coupling reaches 0.01 meV, so its spins are as good as free, and there are no values.", "The remaining notes are on the crystal's structure and ground state.", "The crystal lies 19 meV per atom above another structure of this formula, one built by analogy with a form of Cs₃LaBr₆, in space group P2_1/c too but with its atoms arranged differently.", "The magnetic order is undecided, since the lowest states are too close to rank with confidence. The spins lie 8.4 Å or more apart and hardly couple, so they would be paramagnetic at all but the lowest temperatures."]}, "run_times": {"this_property": ["r²SCAN+U single point, 12 runs (spin-polarised): from 44 s (20 atoms, 12 k-points) to 2.3 min (40 atoms, 8 k-points) on 16 vCPUs, summing to 17 min.", "r²SCAN+U single point (20 atoms, 12 k-points, spin-polarised): 98 s on 4 vCPUs (Intel Xeon).", "Together these used 4.6 vCPU-hours."]}}